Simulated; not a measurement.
{"formula": "K3PS4", "space_group": "Pnma", "property": "refractive index and optical absorption", "method": {"name": "r²SCAN+rVV10 by independent particles, moved to HSE06's gap, without excitons, local fields, phonons or spin–orbit coupling", "program": "dft", "known_error": "In our tests on 54 crystals with direct gaps over 1.2 eV, it missed the refractive index measured below the gap by 3% on average, while Abbe numbers were about a quarter too high, and absorption near the edge was often only half the measured."}, "notes": ["The remaining notes are on the crystal's structure and ground state.", "The gap in r²SCAN+rVV10 is typically 20 to 30% too narrow, by our tests."], "caution": "The crystal's structure or ground state is in some doubt; see the notes after the results.", "values": {"refractive_index_at_long_wavelengths": 1.94, "electronic_permittivity": 3.75, "refractive_index_at_589_nm": 2.0, "refractive_index_at_589_nm_by_polarisation": {"along a": 1.99, "along b": 2.0, "along c": 1.99}, "birefringence_at_long_wavelengths": 0.013, "birefringence_at_589_nm": 0.017, "abbe_number": 23, "onset_of_direct_absorption_at_1_per_μm_eV": 4.28, "onset_above_band_gap_eV": 0.2, "onset_of_direct_absorption_at_10_per_μm_eV": 4.51, "direct_absorption_at_589_nm_per_μm": 0, "efficiency_of_an_ideal_solar_cell_0.5_μm_thick_by_direct_absorption_percent": 0.0}, "structure": {"cell": {"a": 8.944, "b": 10.445, "c": 9.019}, "sites": [["K", "4c", 0.1468, 0.25, 0.0866], ["K", "8d", 0.0478, 0.5422, 0.2969], ["P", "4c", 0.2206, 0.25, 0.5205], ["S", "4c", 0.0122, 0.25, 0.4231], ["S", "4c", 0.1995, 0.25, 0.7464], ["S", "8d", 0.1677, 0.5879, 0.9579]], "relaxed_in": "r²SCAN+rVV10", "starting_structure": "a measured one from the Crystallography Open Database"}, "ground_state": {"method": "r²SCAN+rVV10", "program": "dft", "energy_above_hull_meV_per_atom": 0, "magnetic_order": "none"}, "notes_on_the_results": {"notes": ["Every transition is moved up by 0.72 eV, which makes the least direct gap 4.09 eV, as in HSE06. That is also its band gap.", "The transition across r²SCAN+rVV10's least direct gap, at Γ, is forbidden or nearly so: its Kane energy 2|p|²/m is under 0.01 eV. The first transition at that point whose mean Kane energy is 1 eV or more lies 0.66 eV higher.", "Some polarisation reaches 1 per μm at 4.26 eV, and at 4.37 eV all of them do, a spread of 0.11 eV. By axis, it is first reached at 4.31 eV along a, 4.26 eV along b and 4.37 eV along c.", "Up to 11 eV, the mean ε₂, smoothed, has 5 peaks, of which the lowest in energy and the most prominent are 1.3 at 4.7 eV, 4.7 at 5.6 eV, 7.5 at 8.7 eV and 5.3 at 9.8 eV.", "The onsets share the error of HSE06's gap. In our tests on crystals other than halides to which it gave 4 to 6 eV, HSE06 missed 14 measured band gaps by 0.4 eV on average, nearly always too narrow, and 28 edges of absorption by as much, either way.", "The remaining notes are on the crystal's structure and ground state.", "Learned potentials relaxed some other structures of this formula and put them higher, and DFT didn't calculate them, so one may still be lower."]}, "run_times": {"this_property": ["HSE06 single point with band energies (32 atoms, 8 k-points, bands at 4 k-points): 30 s on 32 vCPUs (AMD EPYC).", "r²SCAN+rVV10 single point with independent-particle optics, 2 runs (32 atoms, 24 k-points): 28 s (1 k-point for the optics, 66 empty bands) and 6.9 min (151 empty bands) on 16 vCPUs (AMD EPYC).", "Together these used 2.2 vCPU-hours."]}}